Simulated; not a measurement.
{"formula": "Y8Sb4AsSe3", "space_group": "R-3m", "property": "relaxed structure and formation energy", "method": {"name": "r²SCAN+rVV10", "program": "dft"}, "notes": ["A learned potential took the relaxation's first steps, and DFT finished it. No distortion of lower symmetry was looked for, except any that an order of spins or orbitals brings, so the crystal may be unstable against one.", "The values with spin–orbit coupling rest on a further run, with no atom moved. All the others leave it out.", "The hull is built from a list of measured and predicted phases of these elements, in the same method. Most of those were relaxed by a learned potential and then loosely by DFT, which in a few left the potential's cell as it was.", "In our tests the cohesive energies of 22 transition metals missed by 0.4 eV per atom on average, and a compound carries its elements' errors in proportion.", "The states at the Fermi level are averaged over about 0.1 eV.", "A label such as Y1 counts that element's sites, in the structure's order.", "The formation energy is relative to hcp Y (ferromagnetic in r²SCAN+rVV10, unlike the real metal; the moments lower that metal by about 40 meV per Y atom), rhombohedral Sb, grey As and trigonal Se.", "Our list of phases has no other structure of this formula, so none was compared."], "values": {"formation_energy_eV_per_atom": -1.713, "energy_above_hull_meV_per_atom": 16, "cohesive_energy_eV_per_atom": 5.28, "band_gap_eV": 0.0, "states_at_fermi_level_per_eV_per_atom": 0.33, "unenhanced_sommerfeld_coefficient_mJ_per_K2_per_mol_of_atoms": 0.78, "density_g_per_cm3": 5.88, "volume_Å3_per_atom": 26.63, "magnetic_order": "none", "formation_energy_with_spin_orbit_eV_per_atom": -1.713, "band_gap_with_spin_orbit_eV": 0.0, "states_at_fermi_level_with_spin_orbit_per_eV_per_atom": 0.33, "dimensions_of_bonding": 3, "is_polar": false, "nearest_neighbours_Å": {"Y–As": 2.91, "Y–Se": 2.95, "Y–Sb": 3.02}, "neighbours": {"Y1": "3 Se at 2.95 Å and 3 Sb at 3.02 Å", "Y2": "1 As at 2.91 Å, 2 Se at 2.95 Å and 3 Sb (2 at 3.02 and 1 at 3.07 Å)", "Sb1": "6 Y at 3.07 Å [octahedron]", "Sb2": "6 Y at 3.02 Å [octahedron, angles 87 to 93°]", "As": "6 Y at 2.91 Å [AsY₆ octahedron]", "Se": "6 Y at 2.95 Å [SeY₆ octahedron]"}, "lowest_mixture_of_other_formulas": [{"formula": "Y6Sb5Se", "space_group": "C2/m", "share_of_atoms": 0.5, "formation_energy_eV_per_atom": -1.53, "structure_is_from": "Alexandria"}, {"formula": "Y3AsSe2", "space_group": "Immm", "share_of_atoms": 0.375, "formation_energy_eV_per_atom": -2.027, "structure_is_from": "Alexandria"}, {"formula": "Y3Sb2Se", "space_group": "Immm", "share_of_atoms": 0.125, "formation_energy_eV_per_atom": -1.634, "structure_is_from": "OQMD"}], "energy_above_that_mixture_meV_per_atom": 16}, "structure": {"cell": {"a": 8.441, "c": 20.718}, "sites": [["Y", "6c", 0, 0, 0.2473], ["Y", "18h", 0.1642, 0.8358, 0.5793], ["Sb", "3a", 0, 0, 0], ["Sb", "9e", 0.5, 0, 0], ["As", "3b", 0, 0, 0.5], ["Se", "9d", 0.5, 0, 0.5]], "relaxed_in": "r²SCAN+rVV10", "before_relaxation": {"source": "a calculated one from the Alexandria database", "space_group": "R-3m", "cell": {"a": 8.493, "c": 20.821}, "sites": [["Y", "6c", 0, 0, 0.247], ["Y", "18h", 0.1641, 0.8359, 0.5791], ["Sb", "3a", 0, 0, 0], ["Sb", "9e", 0.5, 0, 0], ["As", "3b", 0, 0, 0.5], ["Se", "9d", 0.5, 0, 0.5]]}}, "notes_on_the_results": {"notes": ["Through its 3 Se, Y1 shares edges with 3 Y, and corners with 9 Y (Y–Se–Y 91 to 180°). Through its 1 As and 2 Se, Y2 shares edges with 3 Y, and corners with 9 Y (Y–As/Se–Y 91 to 180°). That count leaves out Sb.", "No lower state came from starting with parallel spins."], "on_the_method": {"known_error": "On compounds with a large volume per atom in our tests, it missed measured formation enthalpies by 0.06 eV per atom and volumes by 1.7% on average. Its competing phases and elements may have used any of our builds. Put on one zero, their energies agreed within 0.13 meV per atom in nine of ten, but about one magnetic run in fifty ended in another state."}}, "run_times": {"relaxation_and_ground_state": ["The learned potential PET-MAD, first guess at the structure, which DFT may not use (16 atoms): 13 s on 4 vCPUs (AMD EPYC).", "r²SCAN+rVV10 single point, 2 runs (16 atoms): 17 s (108 k-points, light settings) and 20 s (3×3×3 k-mesh, spin-polarised) on 4 vCPUs (AMD EPYC).", "r²SCAN+rVV10 single point, 3 runs (16 atoms): from 8 s (108 k-points, spin-polarised, light settings) to 18 s (8×8×8 k-mesh) on 16 vCPUs (AMD EPYC), summing to 37 s.", "r²SCAN+rVV10 relaxation (16 atoms, 98 k-points, 5 steps): 19 s on 16 vCPUs (AMD EPYC).", "r²SCAN+rVV10 single point with band energies (16 atoms, 5×5×5 k-mesh, bands at 65 k-points): 21 s on 16 vCPUs (AMD EPYC).", "r²SCAN+rVV10 single point with density of states (16 atoms, 50 k-points, 400-point k-mesh for the density of states): 14 s on 16 vCPUs (AMD EPYC).", "r²SCAN+rVV10+SOC single point with density of states (16 atoms, 50 k-points, 400-point k-mesh for the density of states): 37 s on 16 vCPUs (AMD EPYC).", "Together these used 37 vCPU-minutes."]}}